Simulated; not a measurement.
{"material": "amorphous SiO₂/largely crystalline HfO₂ with an oxide layer of 75% Mg and 25% Sr", "family": "dipole layers between amorphous silica and largely crystalline hafnia", "design": {"dopant": "Sr", "codopant": "Mg", "share": 75}, "added_cations_1e14_per_cm2": {"Mg": 5.44, "Sr": 1.81}, "method": "Learned potentials made this structure. NEP89 quenched the two films, and PET-MAD relaxed them, and then, with every mass set to 25 u, melted the middle of the stack at 5000 K, held it at 3200 K for 4.5 ps, cooled it to 1400 K in 9 ps and then to 100 K, and relaxed it. r²SCAN at 500 eV (PAW, Γ point, dipole correction) then relaxed it for up to 12 steps, towards 0.12 eV/Å. Atoms tagged 0 stayed where the potentials put them, and those tagged 2 moved as one body. The undoped stacks' and crystalline oxides' values were calculated beforehand in the DFT code, with the same PAW files. A threshold shift is the vacuum step of a blank, which is the same stack with a layer of HfO₂, less this stack's.", "check_against_measurements": "This method missed its check: for six elements, differences between mean shifts were 0.32 V off, where 0.25 was allowed and predicting no change gives 0.44. That supports a large change's direction, and not its size. The other quantities are unchecked. Measured with Sr alone, in other stacks: the most negative of five caps of unknown dose (Kirsch et al., Applied Physics Letters, 2008), whose shifts were 0.25 to 0.6 V in size (Sivasubramani et al., VLSI Symposium 2007).", "limits": "There is no silicon channel, gate metal or fixed charge, and the layer was put at the interface by hand. The potentials have no explicit long-range electrostatics. PET-MAD's energies favour large dipoles more than r²SCAN's do, so it probably exaggerates differences between layers. The slab's free faces can set its gap. The melt's height is fixed by an assumed volume for each oxide, which the added thickness mostly repeats.", "note": "This is one small glass. Its step scatters from glass to glass by 0.6 to 1.2 V, depending on the layer, so only the mean of many is a prediction. A state's shares are as the DFT code divides it among the atoms, and another division would give other shares.", "zero_of_the_shifts": "The blank only adds HfO₂ to HfO₂, which should shift nothing, yet its vacuum step lies 0.26 ± 0.05 V from that of the stack with no layer, for an unknown cause. So the zero of these shifts is unsure by about that much, and those from the blank were mostly more negative than the measured ones.", "threshold_shift_of_all_cells_V": {"mean": -0.595, "standard_error": 0.08, "cells": 128, "mean_from_the_stack_with_no_layer": -0.33}, "r2SCAN": {"vacuum_step_hafnia_less_silica_eV": 0.245, "slab_gap_eV": 3.786, "highest_filled_state_shares": {"Si": 0.0, "O": 0.95, "Hf": 0.03, "Sr": 0.0, "Mg": 0.02}, "lowest_empty_state_shares": {"Si": 0.23, "O": 0.68, "Hf": 0.0, "Sr": 0.07, "Mg": 0.01}, "threshold_shift_V": -2.111, "largest_force_left_eV_per_angstrom": 1.45, "dopants": {"Mg": {"effective_coordination_number": 4.43, "oxygen_bond_angstrom": 2.045, "share_of_its_oxygens_on_Si": 0.71, "share_of_its_oxygens_on_Hf": 0.43}, "Sr": {"effective_coordination_number": 4.63, "oxygen_bond_angstrom": 2.457, "share_of_its_oxygens_on_Si": 0.73, "share_of_its_oxygens_on_Hf": 0.27}}, "Si_O_Si_bridges": 41, "oxygens_on_one_Si": 14, "O_O_bonds": 0}, "structure_from_the_learned_potentials": {"cell_angstrom": [10.5, 10.5, 28.0], "elements": "Si O O O O Si O Si O O O O O O O O Si O O O O Si Si O Si Si Si Si O O O O O O O O O Si O O O Si Si O O O Si O Si Si Si Si O O Si O O O O O O O Si Si O O Si Si O Si O O O O O O O Hf O O O O O O Hf Hf Hf Hf Hf Hf Hf O O Hf Hf Hf Hf Hf Hf Hf Hf Hf Hf O O O O O Hf O O O Hf O O Hf O O O O O O O O O O O O O Hf O O Hf O O O O O Hf O O O O O Sr Mg O Mg O Mg O Mg O O Sr O Mg O O Mg", "tags": "0000011001100101111111111000100010000001101111100111010010010100111111102211121211121211122221211111122122122111212211122212221222112222111221121111111111111111", "positions_angstrom": [[9.438, 1.567, 7.255], [3.667, 6.087, 7.414], [10.252, 8.343, 5.634], [7.912, 2.169, 7.408], [0.241, 3.894, 8.536], [0.118, 9.236, 11.697], [7.065, 5.625, 11.546], [0.986, 3.529, 7.163], [6.335, 0.138, 7.169], [6.616, 2.188, 14.496], [6.015, 3.5, 10.807], [3.45, 8.221, 8.938], [4.907, 9.695, 5.278], [1.287, 1.92, 10.785], [9.073, 8.654, 8.134], [6.81, 4.813, 14.534], [0.443, 5.237, 12.479], [3.972, 1.767, 10.8], [9.432, 5.193, 12.913], [4.944, 9.552, 13.662], [1.562, 9.648, 12.259], [6.415, 6.897, 10.704], [8.448, 9.278, 13.98], [9.695, 8.756, 12.996], [9.932, 4.853, 9.595], [6.342, 1.71, 7.525], [2.511, 9.424, 8.348], [1.383, 8.343, 5.838], [1.492, 3.138, 15.477], [2.467, 2.821, 7.285], [5.47, 8.047, 7.218], [5.261, 2.635, 6.708], [7.947, 2.945, 12.44], [9.355, 0.16, 6.474], [1.267, 4.969, 6.489], [10.402, 2.577, 6.399], [9.43, 6.233, 8.875], [3.481, 10.419, 5.689], [10.253, 1.352, 8.649], [1.724, 10.268, 9.447], [5.411, 6.52, 9.429], [2.72, 5.62, 6.168], [7.214, 1.6, 13.074], [8.644, 4.048, 10.154], [5.98, 1.645, 9.1], [5.564, 7.739, 11.772], [2.369, 3.314, 14.115], [7.583, 8.795, 5.889], [6.082, 9.27, 6.354], [5.54, 1.931, 10.633], [5.578, 8.145, 13.379], [9.153, 7.728, 9.459], [2.229, 6.995, 5.404], [9.976, 0.019, 10.895], [9.071, 9.065, 6.545], [2.196, 9.582, 5.119], [2.878, 1.866, 13.598], [1.453, 8.596, 7.444], [3.56, 4.339, 5.501], [7.676, 7.752, 10.145], [3.37, 10.364, 7.33], [10.321, 8.062, 10.549], [4.518, 7.212, 8.227], [3.714, 2.834, 6.188], [7.261, 8.112, 13.741], [1.386, 3.929, 12.876], [7.258, 3.483, 15.311], [7.484, 4.041, 11.305], [8.066, 0.28, 13.518], [0.527, 0.818, 9.943], [6.277, 1.106, 11.839], [3.457, 1.497, 5.258], [0.264, 9.845, 20.854], [3.769, 2.071, 21.062], [1.215, 6.51, 13.11], [0.288, 0.912, 17.124], [9.074, 0.645, 19.013], [7.267, 0.599, 22.443], [4.052, 6.146, 16.987], [7.263, 9.845, 20.856], [3.746, 3.448, 17.281], [5.546, 3.442, 19.192], [2.083, 3.523, 19.202], [5.515, 7.006, 22.874], [7.278, 4.885, 18.668], [3.767, 0.597, 22.442], [9.119, 2.061, 17.557], [7.275, 10.125, 18.759], [2.137, 7.428, 17.304], [2.015, 8.436, 21.339], [9.016, 3.189, 21.358], [9.014, 4.563, 22.828], [2.017, 1.749, 22.878], [8.825, 7.586, 17.09], [5.516, 8.436, 21.338], [0.282, 9.968, 18.694], [1.956, 2.301, 17.492], [5.367, 2.124, 17.629], [5.524, 7.489, 17.673], [3.829, 4.862, 18.746], [3.685, 10.104, 18.753], [7.265, 5.856, 22.453], [3.765, 5.856, 22.453], [7.233, 1.205, 17.305], [9.015, 7.005, 22.874], [5.514, 9.81, 22.806], [9.405, 6.414, 15.452], [2.013, 4.563, 22.827], [5.517, 3.188, 21.359], [3.862, 8.75, 17.219], [7.094, 8.809, 17.213], [5.435, 0.696, 19.039], [0.265, 5.855, 22.452], [4.87, 6.943, 14.221], [3.764, 4.596, 20.873], [0.266, 0.599, 22.442], [1.995, 0.771, 18.932], [7.106, 6.299, 17.11], [1.032, 5.759, 16.914], [0.264, 4.597, 20.872], [5.515, 4.564, 22.827], [7.266, 4.598, 20.872], [2.06, 8.738, 19.145], [0.266, 2.074, 21.063], [9.018, 9.808, 22.807], [2.014, 7.005, 22.872], [3.713, 0.967, 17.047], [3.766, 7.319, 21.057], [0.265, 7.319, 21.055], [9.016, 8.435, 21.339], [9.145, 5.922, 18.532], [8.594, 3.338, 19.079], [2.018, 3.188, 21.359], [9.017, 1.748, 22.88], [7.265, 7.319, 21.056], [7.268, 2.074, 21.064], [2.24, 6.122, 19.041], [5.553, 6.0, 19.1], [0.499, 5.063, 18.765], [5.518, 1.748, 22.881], [2.017, 9.81, 22.807], [2.071, 7.868, 15.296], [8.925, 8.67, 19.107], [3.761, 9.844, 20.854], [3.156, 10.134, 14.966], [10.416, 4.53, 15.796], [6.49, 3.699, 16.779], [2.596, 0.851, 11.915], [0.291, 8.397, 17.354], [2.912, 6.52, 14.095], [5.504, 8.712, 19.263], [5.005, 5.237, 15.322], [9.099, 9.023, 15.412], [3.439, 4.55, 14.3], [2.675, 3.75, 10.584], [0.173, 3.447, 17.604], [8.104, 6.117, 13.948], [8.808, 3.24, 15.724], [0.531, 5.148, 10.788], [0.243, 7.673, 14.564]]}, "structure_after_r2SCAN": {"cell_angstrom": [10.5, 10.5, 28.0], "elements": "Si O O O O Si O Si O O O O O O O O Si O O O O Si Si O Si Si Si Si O O O O O O O O O Si O O O Si Si O O O Si O Si Si Si Si O O Si O O O O O O O Si Si O O Si Si O Si O O O O O O O Hf O O O O O O Hf Hf Hf Hf Hf Hf Hf O O Hf Hf Hf Hf Hf Hf Hf Hf Hf Hf O O O O O Hf O O O Hf O O Hf O O O O O O O O O O O O O Hf O O Hf O O O O O Hf O O O O O Sr Mg O Mg O Mg O Mg O O Sr O Mg O O Mg", "tags": "0000011001100101111111111000100010000001101111100111010010010100111111102211121211121211122221211111122122122111212211122212221222112222111221121111111111111111", "positions_angstrom": [[9.438, 1.567, 7.255], [3.667, 6.087, 7.414], [10.252, 8.343, 5.634], [7.912, 2.169, 7.408], [0.241, 3.894, 8.536], [0.048, 9.242, 11.672], [7.186, 5.647, 11.439], [0.986, 3.529, 7.163], [6.335, 0.138, 7.169], [6.342, 2.233, 14.168], [5.832, 3.607, 10.677], [3.45, 8.221, 8.938], [4.907, 9.695, 5.278], [1.186, 1.915, 10.8], [9.073, 8.654, 8.134], [6.574, 4.893, 14.082], [0.446, 5.199, 12.51], [3.807, 1.87, 10.624], [9.598, 4.932, 13.363], [4.708, 9.675, 13.255], [1.466, 9.717, 12.232], [6.406, 6.9, 10.637], [8.247, 9.384, 13.792], [9.548, 8.774, 12.915], [9.816, 4.813, 9.546], [6.342, 1.71, 7.525], [2.511, 9.424, 8.348], [1.383, 8.343, 5.838], [1.242, 3.267, 15.167], [2.467, 2.821, 7.285], [5.47, 8.047, 7.218], [5.261, 2.635, 6.708], [7.858, 2.953, 12.203], [9.355, 0.16, 6.474], [1.267, 4.969, 6.489], [10.402, 2.577, 6.399], [9.43, 6.233, 8.875], [3.481, 10.419, 5.689], [10.253, 1.352, 8.649], [1.718, 10.273, 9.437], [5.456, 6.478, 9.35], [2.72, 5.62, 6.168], [7.069, 1.644, 12.846], [8.472, 3.997, 9.92], [5.926, 1.678, 9.055], [5.416, 7.607, 11.664], [2.372, 3.409, 14.002], [7.583, 8.795, 5.889], [6.082, 9.27, 6.354], [5.369, 2.02, 10.516], [5.38, 8.258, 13.198], [9.143, 7.728, 9.452], [2.229, 6.995, 5.404], [9.89, -0.024, 10.813], [9.071, 9.065, 6.545], [2.196, 9.582, 5.119], [2.9, 1.954, 13.536], [1.453, 8.596, 7.444], [3.56, 4.339, 5.501], [7.654, 7.8, 10.125], [3.37, 10.364, 7.33], [10.31, 8.038, 10.539], [4.518, 7.212, 8.227], [3.714, 2.834, 6.188], [7.063, 8.252, 13.485], [1.571, 4.008, 12.636], [6.878, 3.58, 14.95], [7.344, 4.026, 11.104], [7.978, 0.376, 13.238], [0.492, 0.791, 9.946], [6.115, 1.15, 11.644], [3.457, 1.497, 5.258], [-0.184, 10.12, 20.537], [3.32, 2.346, 20.746], [1.114, 6.568, 13.028], [-0.156, 1.102, 16.828], [8.633, 0.886, 18.732], [6.819, 0.873, 22.126], [3.592, 6.365, 16.726], [6.815, 10.119, 20.539], [3.292, 3.65, 17.067], [5.161, 3.723, 18.852], [1.593, 3.766, 18.894], [5.067, 7.28, 22.557], [6.836, 5.16, 18.421], [3.318, 0.872, 22.125], [8.709, 2.278, 17.276], [6.829, 10.376, 18.449], [1.706, 7.647, 17.111], [1.567, 8.711, 21.022], [8.568, 3.464, 21.042], [8.566, 4.838, 22.511], [1.568, 2.023, 22.561], [8.366, 7.809, 16.82], [5.067, 8.71, 21.022], [-0.167, 10.196, 18.388], [1.53, 2.508, 17.191], [4.922, 2.364, 17.324], [5.07, 7.73, 17.384], [3.365, 5.108, 18.454], [3.258, 10.363, 18.46], [6.816, 6.13, 22.136], [3.316, 6.13, 22.136], [6.801, 1.458, 17.019], [8.566, 7.279, 22.557], [5.066, 10.084, 22.489], [8.976, 6.659, 15.23], [1.565, 4.838, 22.51], [5.068, 3.462, 21.042], [3.435, 8.979, 16.958], [6.633, 9.024, 16.909], [4.997, 0.965, 18.752], [-0.183, 6.129, 22.135], [4.681, 7.187, 14.205], [3.315, 4.87, 20.557], [-0.182, 0.873, 22.125], [1.559, 1.004, 18.632], [6.592, 6.458, 16.76], [0.627, 5.949, 16.563], [-0.184, 4.871, 20.555], [5.067, 4.838, 22.51], [6.818, 4.872, 20.556], [1.635, 8.988, 18.854], [-0.183, 2.348, 20.746], [8.57, 10.083, 22.49], [1.566, 7.279, 22.555], [3.3, 1.179, 16.742], [3.317, 7.594, 20.74], [-0.184, 7.593, 20.738], [8.567, 8.709, 21.022], [8.676, 6.183, 18.242], [8.198, 3.624, 18.762], [1.569, 3.462, 21.042], [8.568, 2.022, 22.564], [6.817, 7.593, 20.739], [6.819, 2.348, 20.747], [1.742, 6.336, 18.768], [5.101, 6.273, 18.825], [0.023, 5.248, 18.401], [5.07, 2.023, 22.564], [1.568, 10.085, 22.49], [1.77, 8.066, 15.116], [8.463, 8.928, 18.793], [3.312, 10.118, 20.537], [2.958, 10.189, 14.748], [10.026, 4.662, 15.307], [5.933, 3.881, 16.274], [2.574, 0.92, 11.879], [-0.144, 8.552, 17.125], [2.733, 6.596, 14.21], [5.075, 8.982, 18.954], [4.98, 5.446, 15.225], [8.746, 9.278, 15.282], [3.392, 4.652, 14.29], [2.475, 3.794, 10.376], [-0.242, 3.651, 17.207], [7.955, 6.134, 13.65], [8.387, 3.374, 15.466], [0.257, 5.113, 10.836], [0.001, 7.71, 14.461]]}, "run_times": ["melt and quench of 2 cells with the learned potential PET-MAD, 64 runs (160 atoms): 2,382 to 5,599 s each on 4 vCPUs (AMD EPYC, Intel Xeon).", "r²SCAN relaxation, 128 runs (160 atoms): 110 to 929 s each on 16 vCPUs (AMD EPYC, Intel Xeon).", "HSE06 single point, 4 runs (160 atoms): 426 to 671 s each on 16 vCPUs (AMD EPYC)."]}